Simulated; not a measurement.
{"formula": "HfAu4Zn3", "space_group": "P4/mmm", "property": "Mössbauer parameters", "of": {"nucleus": "197Au"}, "method": {"name": "r²SCAN", "program": "dft", "known_error": "Those of linear gold(I) were 11 to 38% too small, and those of square-planar gold(III) up to 1.9 mm/s off, most of all where the measured one is near zero."}, "notes": ["Spin–orbit coupling is left out, which can move the gradients at and beside Hf and Au. In our tests it moved some heavy elements' by next to nothing, and Bi's in Bi₂Se₃ by over half.", "Where the asymmetry is near 1, the signs and Vzz's axis say little.", "The line was fitted to shifts from −1.47 to +2.45 mm/s, so one outside that range may be further off."], "structure": {"cell": {"a": 4.482, "c": 6.648}, "sites": [["Hf", "1a", 0, 0, 0], ["Au", "4i", 0, 0.5, 0.2601], ["Zn", "1b", 0, 0, 0.5], ["Zn", "1c", 0.5, 0.5, 0], ["Zn", "1d", 0.5, 0.5, 0.5]], "relaxed_in": "r²SCAN", "starting_structure": "a calculated one from the Alexandria database"}, "values": {"sites": {"Au": {"isomer_shift_mm_per_s": null, "quadrupole_splitting_mm_per_s": -0.4, "Vzz_1e21_V_per_m2": -3.32, "asymmetry": 0.88, "Vzz_axis": "at right angles to c"}}}, "ground_state": {"method": "r²SCAN", "program": "dft", "energy_above_hull_meV_per_atom": 51, "magnetic_order": "none"}, "notes_on_the_results": {"notes": ["The parameters are for atoms at rest. Velocities are for the γ ray of 77.3 keV. The splitting has the sign of eQVzz, for the ground level's tabulated quadrupole moment Q of +547 mb (Stone, IAEA, INDC(NDS)-0833, 2021).", "At Au the isomer shift comes out as +3.75 mm/s.", "By Löwdin's projections in the DFT code, Au's d orbitals hold 9.69 electrons, and dxy + dx²−y² − (dxz + dyz)/2 − dz² is +0.04, with z along the axis of Vzz. These counts move charge from anions to cations, so they compare only between sites with like neighbours, and to about 0.03 electron. A positive imbalance makes Vzz more positive, but uneven p orbitals, which aren't counted, often outweigh it.", "The isomer shift is against a source in Pt, from the density at the nucleus by a straight line that is fitted to the measured shifts of 12 sites. It misses those by nearly a fifth of their range, so the shift isn't given as a value."]}, "run_times": {"this_property": ["r²SCAN single point with electric field gradients (8 atoms, 2,916 k-points): 81 s on 4 vCPUs (Intel Xeon).", "r²SCAN single point with electric field gradients on a coarser k-mesh as a check (8 atoms, 1,372 k-points): 43 s on 4 vCPUs (Intel Xeon).", "r²SCAN single point (8 atoms, 640 k-points): 29 s on 4 vCPUs (AMD EPYC).", "Together these used 10 vCPU-minutes."]}}